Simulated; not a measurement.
{"formula": "Pd2RhSe2", "space_group": "Ibam", "property": "plasma frequency and Fermi velocity", "method": {"name": "r²SCAN", "program": "The DFT code and BoltzTraP2 26.3.1", "known_error": "In our tests on 28 metals, its plasma frequencies missed the measured ones by 13% in the median and were mostly too high, most of all in the magnets Fe and FeSn, at 1.7 and 2.6 times the measured."}, "notes": ["BoltzTraP2 interpolated the bands from 3596 irreducible k-points. The sums over the Fermi surface are at 300 K, without spin–orbit coupling. The plasma frequency is Drude's, unscreened. All electrons are taken to have one mean free path λ, which isn't calculated. Correlations that make electrons heavier are left out."], "values": {"plasma_frequency_eV": 3.32, "rms_fermi_velocity_1e5_m_per_s": 4.4, "resistivity_times_mean_free_path_1e-16_ohm_m2": 20.9, "lowest_plasma_frequency_eV": 3.22, "highest_plasma_frequency_eV": 3.42, "resistivity_times_mean_free_path_along_best_axis_1e-16_ohm_m2": 19.1, "resistivity_times_mean_free_path_along_worst_axis_1e-16_ohm_m2": 24.7}, "structure": {"cell": {"a": 6.136, "b": 10.426, "c": 5.332}, "sites": [["Pd", "8j", 0.1235, 0.3858, 0], ["Rh", "4a", 0, 0, 0.25], ["Se", "8j", 0.2259, 0.1449, 0]], "relaxed_in": "r²SCAN", "starting_structure": "a calculated one from the Alexandria database"}, "ground_state": {"method": "r²SCAN", "program": "dft", "energy_above_hull_meV_per_atom": 31, "magnetic_order": "none"}, "notes_on_the_results": {"notes": ["The plasma frequency is 3.42 eV along c, 3.33 along b and 3.22 along a, with a root mean square of 3.32. On their own k-mesh, these sums have 0.37 states per eV and atom at the Fermi level.", "The resistivity times λ is 19.1 × 10⁻¹⁶ Ω m² along c, 19.8 along a and 24.7 along b, with a harmonic mean of 20.9."]}, "run_times": {"this_property": ["r²SCAN single point with band energies (10 atoms, 256 k-points, bands at 84 k-points): 23 s on 4 vCPUs (AMD EPYC).", "r²SCAN single point with band energies, 11 runs (10 atoms, 256 k-points): from 13 s (bands at 320 k-points) to 34 s (bands at 1,199 k-points) on 16 vCPUs (AMD EPYC), summing to 4.2 min.", "BoltzTraP2, band interpolation and Boltzmann transport, 4 runs (10 atoms, 5 bands): from 4 s (84 irreducible k-points) to 11 s (1,352 irreducible k-points) on 4 vCPUs (AMD EPYC), summing to 23 s.", "BoltzTraP2, band interpolation and Boltzmann transport (10 atoms, 5 bands, 3,596 irreducible k-points): 51 s on 32 vCPUs (AMD EPYC).", "Together these used 98 vCPU-minutes."]}}